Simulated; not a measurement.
{"formula": "Ga3AlP4", "space_group": "I-42m", "property": "doping limits", "method": {"name": "r²SCAN supercells of the charged native defects, at one k-point, corrected for their size, and set against HSE06's band edges", "program": "VASP 6.6.1, with our DFT code for the band edges and the permittivity, and pydefect 0.10.1 for the correction", "known_error": "Where two crystals' limits differed by 0.75 eV or more, the one with the lower value had reached the higher measured carrier density in 26 of 26 p-type pairs, mostly against three oxides, and 36 of 47 n-type ones, and in wide gaps the limits can be too hopeful by 0.7 eV or more."}, "notes": ["The limits are from vacancies of Ga, Al and P; interstitial Ga, Al and P; the antisites P on Ga, P on Al, Ga on P, Ga on Al and Al on P. Net charges are in brackets, with any spin. With its electrons paired, each is taken at its usual charges, or, if it has none, at growing charges of both signs, up to one that is too great for it, and beyond 4 only as far as its ions' full charges lead. Unpaired electrons are tried where one of those states has a level for them. A listed state needn't be the defect's stable one anywhere in the gap, and at a high charge may include carriers that the host traps beside it. The supercell has 48 atoms, and its images lie 10.2 Å apart. There, at one mean-value k-point, away from Γ, VASP relaxed 51 defect structures with PBEsol, and then, with r²SCAN, each defect's best at each charge that it held. A relaxation stops, often at its first step in the second functional, once it is predicted to gain under 4 meV more in the first or 8 meV in the second, and that gain is counted. One that runs out of steps may have up to 50 meV left. The size correction (after Kumagai and Oba) uses a static permittivity of 10.9.", "A limit is the Fermi level at which the first of these native defects costs nothing, and says nothing of whether a dopant dissolves or is shallow.", "The remaining notes are on the crystal's structure and ground state.", "The gap in r²SCAN is typically 20 to 30% too narrow, by our tests."], "values": {"host_band_gap_eV": 2.29, "p_type_limit_above_valence_band_eV": -0.4, "n_type_limit_below_conduction_band_eV": -0.33, "growth_for_these_limits": "the best for each doping"}, "structure": {"cell": {"a": 5.459, "c": 10.918}, "sites": [["Ga", "2a", 0, 0, 0], ["Ga", "4d", 0, 0.5, 0.25], ["Al", "2b", 0, 0, 0.5], ["P", "8i", 0.2503, 0.2503, 0.375]], "relaxed_in": "r²SCAN", "starting_structure": "a calculated one from the Alexandria database"}, "ground_state": {"method": "r²SCAN", "program": "our DFT code", "energy_above_hull_meV_per_atom": 3, "magnetic_order": "none"}, "notes_on_the_results": {"notes": ["Aligned by the mean electrostatic potential, HSE06's valence-band top lies 0.27 eV below r²SCAN's, and its conduction-band bottom 0.12 eV above r²SCAN's, whose gap is 1.89 eV with the supercell's settings. The chemical potentials are bounded by the crystal's competing phases, calculated in our DFT code with r²SCAN at 0 K. Any lower form of its own formula is ignored. These energies put the crystal 3 meV per atom above its competing phases of other formulas, which is within the functional's error, so it is taken as level with them, which narrows the chemical potentials' range or fixes them.", "p-type limit: −0.40 eV, counted from the valence-band top into the gap, and so inside the band. Only with the Fermi level there would interstitial Al (3+) and P on Al (2+) cost nothing. This is with chemical potentials, counted from the elements at 0 K, of −0.44 eV for Ga, −0.88 eV for Al and −0.61 eV for P, in equilibrium with solid AlP from the Materials Project and solid GaP from the Materials Project.", "In that growth, with the Fermi level at the valence-band top, the formation energies, in the order in which the donors would pin it, are 1.20 eV for interstitial Al (3+), 0.80 eV for P on Al (2+), 0.87 eV for P on Ga (2+), 1.78 eV for interstitial Ga (3+), 1.79 eV for the P vacancy (3+), 1.98 eV for the P vacancy (2+, spin 1/2), 1.98 eV for interstitial Al (2+, spin 1/2), 2.03 eV for interstitial Ga (2+, spin 1/2), 3.36 eV for interstitial P (3+), 3.50 eV for interstitial P (2+, spin 1/2), 1.89 eV for P on Ga (+, spin 1/2), 1.90 eV for P on Al (+, spin 1/2), 2.12 eV for the P vacancy (+), 2.58 eV for interstitial Ga (+) and 3.06 eV for interstitial P (+). Where a defect costs more at a greater charge, by these energies it never takes that charge with the Fermi level in the gap. Interstitial Al (3+) has 4 P at 2.35 Å.", "n-type limit: −0.33 eV, counted from the conduction-band bottom into the gap, and so inside the band. Only with the Fermi level there would the Al vacancy (3−), Ga on P (2−) and the Ga vacancy (3−) cost nothing. This is with chemical potentials, counted from the elements at 0 K, of −0.23 eV for Ga, −0.66 eV for Al and −0.83 eV for P, in equilibrium with solid AlP from the Materials Project and solid GaP from the Materials Project.", "In that growth, with the Fermi level at the conduction-band bottom, the formation energies, in the order in which the acceptors would pin it, are 0.98 eV for the Al vacancy (3−), 0.66 eV for Ga on P (2−), 0.99 eV for the Ga vacancy (3−), 2.02 eV for the P vacancy (3−), 1.73 eV for the Al vacancy (2−, spin 1/2), 1.73 eV for the Ga vacancy (2−, spin 1/2), 1.82 eV for Al on P (2−), 2.11 eV for the P vacancy (2−, spin 1/2), 1.38 eV for Ga on P (−, spin 1/2), 5.45 eV for interstitial P (3−), 2.21 eV for the P vacancy (−), 2.48 eV for Al on P (−, spin 1/2) and 3.40 eV for interstitial P (−). Where a defect costs more at a greater charge, by these energies it never takes that charge with the Fermi level in the gap. Around the Al vacancy (3−), its 4 nearest P (at first 2.37 Å away) move about 0.15 Å inwards.", "Interstitial P (2−), Ga on Al (2−) and Ga on Al (−) are left out, since each doesn't hold that charge here, and gives electrons to the conduction band or to distant atoms. Whether a defect holds a charge was tested only in PBEsol or r²SCAN, so a state that is left out might be held with the Fermi level between r²SCAN's band edge and HSE06's. The n-type limit lies beyond r²SCAN's own band edge, so such a state could pin the Fermi level sooner."]}, "run_times": {"this_property": ["Our DFT code, r²SCAN single point (8 atoms, 75 k-points): 3 s on 4 vCPUs (AMD EPYC 9R45).", "Our DFT code, HSE06 single point with band energies (8 atoms, 75 k-points, bands at 3 k-points): 34 s on 16 vCPUs (AMD EPYC).", "Our DFT code, r²SCAN single point with band energies (8 atoms, 147 k-points, bands at 4 k-points): 13 s on 4 vCPUs (Intel Xeon Platinum 8259CL).", "Our DFT code, r²SCAN DFPT Γ-point phonons, permittivity and Born charges with their ground state (8 atoms, 5×5×5 k-mesh, further k-points of its own for the field's response): 97 s on 4 vCPUs (Intel Xeon Platinum 8259CL).", "pydefect, finite-size charge corrections, 79 runs: 1 to 4 s each on 4 vCPUs, summing to 2.8 min.", "Its runs, timed or not, include those on the perfect crystal, and any on an element, but not those behind its hull of competing phases."]}}